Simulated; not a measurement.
{"formula": "C7H4N3OTl", "space_group": "P2_1/c", "property": "orbital make-up of the electronic states", "method": {"name": "r²SCAN+rVV10, with Löwdin's projections of the states", "program": "our DFT code", "known_error": "In our tests on 61 crystals, our DFT code and VASP agreed within 0.05 eV on a centre and 1 point on a share nine times in ten, but another choice of orbitals often changes a share by 10 to 60% of itself, and typically moves a centre by 0.1 eV, or by 0.3 for an early metal's d and 0.7 for a metal's p."}, "notes": ["Our DFT code projects the states on free atoms' orbitals, made orthogonal by Löwdin's method, and our own script averages over energy, so counts and shares are approximate.", "A shell's centre is the mean energy of the middle 80% of its filled states, over all its element's atoms, and its marks are the means around their 10% and 90% points. Its count includes its share of the bonds, so a formally empty shell has one too.", "Energies are from the valence-band top, and states are counted down to −12 eV, or −17 for Tl 6s. A shell may have gaps between its marks, so its centre is a mean and needn't be a level. Weight in a distant band can pull a mark far out, and the centre too.", "The shares of the highest filled and the lowest empty state are means over any states that are degenerate with them. Those within 0.3 eV can differ, since a flatter band nearby can outweigh that state.", "The rest of the states lies in shells that aren't named, such as most elements' outer s, or in no orbital, as between the atoms.", "These states are calculated without spin–orbit coupling, which would split Tl 6p.", "The remaining notes are on the crystal's structure and ground state.", "The gap in r²SCAN+rVV10 is typically 20 to 30% too narrow, by our tests."], "caution": "Some of these results are doubtful; see the notes after them.", "values": {"filled_shells": {"Tl 6s": {"electrons_per_atom": 1.8, "centre_eV": -3.28, "lower_mark_eV": -6.6, "upper_mark_eV": -0.9}, "Tl 6p": {"electrons_per_atom": 0.6, "centre_eV": -3.53, "lower_mark_eV": -7.6, "upper_mark_eV": -0.5}, "C 2p": {"electrons_per_atom": 2.6, "centre_eV": -5.3, "lower_mark_eV": -10.0, "upper_mark_eV": -1.6}, "O 2p": {"electrons_per_atom": 4.5, "centre_eV": -3.46, "lower_mark_eV": -7.8, "upper_mark_eV": -0.2}, "N 2p": {"electrons_per_atom": 3.3, "centre_eV": -4.19, "lower_mark_eV": -7.9, "upper_mark_eV": -1.0}, "H 1s": {"electrons_per_atom": 0.7, "centre_eV": -6.29, "lower_mark_eV": -10.2, "upper_mark_eV": -3.5}}, "shares_within_0.3_eV_of_the_valence_band_top_percent": {"O 2p": 50, "N 2p": 23, "C 2p": 8, "Tl 6s": 6, "Tl 6p": 3, "the rest": 10}, "shares_within_0.3_eV_of_the_conduction_band_bottom_percent": {"N 2p": 44, "C 2p": 35, "O 2p": 10, "Tl 6p": 9, "the rest": 3}, "shares_of_the_highest_filled_state_percent": {"O 2p": 45, "N 2p": 25, "C 2p": 10, "Tl 6s": 8, "Tl 6p": 1, "the rest": 10}, "shares_of_the_lowest_empty_state_percent": {"N 2p": 42, "C 2p": 33, "Tl 6p": 13, "O 2p": 8, "the rest": 3}}, "structure": {"cell": {"a": 3.73, "b": 12.538, "c": 16.837, "beta": 102.28}, "sites": [["Tl", "4e", 0.2179, 0.0143, 0.1054], ["C", "4e", 0.0533, 0.2471, 0.7991], ["C", "4e", 0.0717, 0.5967, 0.1297], ["C", "4e", 0.0812, 0.1988, 0.3731], ["C", "4e", 0.1203, 0.7038, 0.2723], ["C", "4e", 0.2401, 0.5541, 0.204], ["C", "4e", 0.263, 0.2454, 0.4503], ["C", "4e", 0.2534, 0.192, 0.5245], ["O", "4e", 0.4045, 0.6262, 0.4763], ["N", "4e", 0.2654, 0.6055, 0.2746], ["N", "4e", 0.248, 0.1501, 0.5855], ["N", "4e", 0.4381, 0.1631, 0.9526], ["H", "4e", 0.0593, 0.55, 0.0751], ["H", "4e", 0.1691, 0.1682, 0.7972], ["H", "4e", 0.1451, 0.7561, 0.8303], ["H", "4e", 0.3595, 0.0252, 0.7062]], "relaxed_in": "r²SCAN+rVV10", "starting_structure": "a measured one from the Crystallography Open Database"}, "ground_state": {"method": "r²SCAN+rVV10", "program": "our DFT code", "energy_above_hull_meV_per_atom": 366, "magnetic_order": "none"}, "notes_on_the_results": {"notes": ["What a shell has below the lowest energy that is counted, as in the 2s bands of N, O and F, is left out, so its count can be short. That limit may run through a band here, so the marks and centres of H 1s may depend on it."]}, "run_times": {"this_property": ["Our DFT code, r²SCAN+rVV10 single point with density of states (64 atoms, 63 k-points, 300-point k-mesh for the density of states): 3.0 min on 16 vCPUs (AMD EPYC)."]}}